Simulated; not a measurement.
{"formula": "MgZrIrAl", "space_group": "F-43m", "property": "Raman spectrum", "method": {"name": "harmonic modes at Γ, from force constants, Born charges and Raman tensors by perturbation theory in r²SCAN, with Placzek's formula for a powder's areas at 532 nm and 300 K, off resonance", "program": "The DFT code, with our own scripts for the modes, their symmetries and their areas", "known_error": "In our tests on 40 insulators, half of 110 measured Raman lines were met within 1.4%, and nine in ten within 7%; the line of largest area was the one that is measured strongest in 8 of 10 crystals (whose spectra we took from memory), and no efficiency was set against a measured one."}, "notes": ["Strongest means of largest area. Widths aren't calculated, and a narrow line may stand taller.", "Polar modes are given at their transverse frequencies, with only the Raman area that is scattered within about 15 cm⁻¹ of those. Their longitudinal and oblique waves scatter at other frequencies, and are left out of the lines, the total and the shares.", "Stability away from Γ wasn't calculated.", "The values leave out spin–orbit coupling.", "The remaining notes are on the crystal's structure and ground state.", "In an intermetallic compound, boride, carbide or silicide of a transition metal, the gap in r²SCAN can be too wide as well as too narrow."], "caution": "Some of these results are doubtful; see the notes after them.", "values": {"lines_allowed_by_symmetry": 3, "strongest_line_cm-1": 252, "strongest_line_percent_of_area": 76, "strongest_line_efficiency_1e-9_per_cm_per_sr": 6400, "total_efficiency_1e-9_per_cm_per_sr": 8500, "lines": [{"frequency_cm-1": 150, "symmetry": "T2", "area_percent_of_strongest": 16, "kinetic_energy_and_motion": "Ir 41%, Zr 26%, Mg 21%"}, {"frequency_cm-1": 252, "symmetry": "T2", "area_percent_of_strongest": 100, "kinetic_energy_and_motion": "Al 55%, Zr 39%"}, {"frequency_cm-1": 338, "symmetry": "T2", "area_percent_of_strongest": 16, "kinetic_energy_and_motion": "Mg 66%, Al 25%"}], "optical_modes_by_where_symmetry_allows_them": {"Raman and infrared": "3T2"}, "mean_electronic_permittivity": 17.48}, "structure": {"cell": {"a": 6.422}, "sites": [["Mg", "4a", 0, 0, 0], ["Zr", "4c", 0.25, 0.25, 0.25], ["Ir", "4b", 0.5, 0.5, 0.5], ["Al", "4d", 0.75, 0.75, 0.75]], "relaxed_in": "r²SCAN", "starting_structure": "a calculated one from the Open Quantum Materials Database"}, "ground_state": {"method": "r²SCAN", "program": "dft", "energy_above_hull_meV_per_atom": 53, "magnetic_order": "none"}, "notes_on_the_results": {"notes": ["With a least direct gap of only 1.70 eV in r²SCAN, the Raman strengths are rough, and in our test a gap of 1.2 eV gave ZnO the wrong strongest line. They grow fast as a gap narrows, so any error in the gap shows in them, and a laser of 2.33 eV that is near the real gap, or above it, gives other strengths, by resonance."]}, "run_times": {"this_property": ["r²SCAN DFPT Γ-point phonons, permittivity and Born charges with their ground state (4 atoms, 6×6×6 k-mesh, further k-points of its own for the field's response): 13 s on 4 vCPUs (AMD EPYC).", "r²SCAN DFPT Raman tensors and χ⁽²⁾ with their ground state (4 atoms, 5×5×5 k-mesh, 6×6×6 k-mesh for the density and further k-points of its own for the field's response): 23 s on 16 vCPUs (AMD EPYC).", "Together these used 7.0 vCPU-minutes."]}}